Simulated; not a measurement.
{"formula": "CoTeSe", "space_group": "P2_13", "property": "electric field gradients and quadrupole couplings", "method": {"name": "r²SCAN", "program": "dft", "known_error": "In our tests on 74 crystals, none a known magnet or with a U, 83 quadrupole couplings lay typically 10% from the measured ones, but small ones can be far off, and in four salts with nearly degenerate d orbitals Fe's Mössbauer splittings were mostly 1.6 to 3 times too large."}, "notes": ["The gradients are for atoms at rest. Vzz is the tensor's principal value of largest size. A coupling is the size of eQVzz/h, for the isotope's tabulated quadrupole moment Q (Stone, IAEA, INDC(NDS)-0833, 2021).", "Spin–orbit coupling is left out, which can move the gradients at and beside Te. In our tests it moved some heavy elements' by next to nothing, and Bi's in Bi₂Se₃ by over half.", "The gradients are those of the magnetic state, whose order, uneven filling of the orbitals or slight distortion can give a site a gradient or an asymmetry that the structure's symmetry forbids. Where it makes a site's atoms differ, the largest is given. An NQR line leaves out the hyperfine field of that order, which would split it.", "The remaining notes are on the crystal's structure and ground state.", "Without a U, r²SCAN can turn an insulating sulfide or selenide with moments into a metal, as r²SCAN did GaV₄S₈ in our tests, though most such metals had no gap in HSE06 either.", "r²SCAN can give a metal moments that are too large, or that the real one lacks, and can choose the wrong order."], "caution": "Some of these results are doubtful; see the notes after them.", "structure": {"cell": {"a": 6.14}, "sites": [["Co", "4a", 0.0077, 0.0077, 0.0077], ["Te", "4a", 0.3737, 0.3737, 0.3737], ["Se", "4a", 0.6219, 0.6219, 0.6219]], "relaxed_in": "r²SCAN", "starting_structure": "a calculated one from the Alexandria database"}, "values": {"sites": {"Co": {"Vzz_1e21_V_per_m2": -2.22, "asymmetry": 0.0, "Vzz_axis": "along ⟨111⟩", "isotope": "59Co", "quadrupole_coupling_size_MHz": 22.5, "highest_NQR_line_MHz": 4.82}, "Te": {"Vzz_1e21_V_per_m2": 46.9, "asymmetry": 0.0}, "Se": {"Vzz_1e21_V_per_m2": 23.4, "asymmetry": 0.0}}}, "ground_state": {"method": "r²SCAN", "program": "dft", "energy_above_hull_meV_per_atom": 22, "magnetic_order": "ferromagnetic"}, "notes_on_the_results": {"notes": ["Among the atoms of Co, Vzz lies along 4 different directions.", "By Löwdin's projections, Co's d orbitals hold 7.90 electrons, and dxy + dx²−y² − (dxz + dyz)/2 − dz² is −0.10, with z along the axis of Vzz. These counts move charge from anions to cations, so they compare only between sites with like neighbours, and to about 0.03 electron. A positive imbalance makes Vzz more positive, but uneven p orbitals, which aren't counted, often outweigh it.", "At Te and Se, a coarser mesh of k-points may change the gradient by up to a quarter, or by 0.04 × 10²¹ V/m² where it is small.", "The remaining notes are on the crystal's structure and ground state.", "The Co ions lie on a symmetry axis and, by a rough count from the net moment, may have their d level partly filled, and no run started from a Jahn–Teller distortion that alternates from ion to ion. So r²SCAN could have missed a gap that needs such a distortion, or an order of the orbitals or charges."]}, "run_times": {"this_property": ["r²SCAN single point with electric field gradients, 2 runs (12 atoms, spin-polarised): 33 s (432 k-points) and 36 s (864 k-points) on 16 vCPUs (AMD EPYC).", "r²SCAN single point (12 atoms, 432 k-points, spin-polarised): 75 s on 16 vCPUs (Intel Xeon).", "Together these used 38 vCPU-minutes."]}}